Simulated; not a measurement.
{"conductor": "TaC (rock salt)", "space_group": "Fm-3m (225)", "shape": "a free-standing wire along [100]", "atoms_in_the_bare_cut's_repeat": "Ta9C9", "nominal_diameter_nm_at_r²SCAN's_lattice": 0.76, "series": ["The wires of TaC (rock salt) along [100]", "Conductors' bare wires of about 0.8 nm in diameter"], "about": "The ballistic conductance counts the channels that are open along the current, with the atoms at rest. It's the most that this perfect periodic structure could pass, with ideal contacts, and isn't a resistivity: a real line conducts far less once it's longer than a mean free path, and roughness can scatter its surface's states most.", "method": "Plane-wave PAW DFT in VASP, in r²SCAN, PBEsol, RPBE and PBEsol+SOC, at 450 eV, with the datasets C and Ta_pv, about 11 Å of vacuum and no dipole correction. The structure is r²SCAN's, and in PBEsol and RPBE it's scaled evenly to that method's own bulk volume, without being relaxed again. PBEsol+SOC adds spin–orbit coupling to PBEsol's converged potential, without further self-consistency. The self-consistent run, which gives the work function, has a Gaussian smearing of 0.06 eV, and k-points that span 60 Å or more. In its fixed potential we took the bands and their slopes at 51 k-points in r²SCAN, on a mesh that is 5 times as fine near the Fermi level. Our own script then continued each level linearly across its cell of that mesh, found the chemical potential at 300 K, and averaged the number of open channels over the electrons' energies. The bulk's values are calculated likewise, along the same direction. The nominal diameter and cross-section are those of a cylinder that holds the conductor's atoms at the bulk's mean volume for an atom. The excess energy is at 0 K, over as much of the bulk crystal as its atoms make. 1 fΩ m² is 10⁻¹⁵ Ω m², and one quantum is 77.5 µS.", "structure_found_by": "Of the round cuts of about this diameter through the crystal, we took the one that breaks the fewest bonds for its girth and keeps near the formula, by a count of bonds and not by DFT. It keeps r²SCAN's bulk lattice along its axis, in the shortest repeat. PBEsol relaxed all its atoms, both as cut and from a shaken start with no symmetry. The shaken one ended no lower, to within 7 meV, so r²SCAN then relaxed the other. Longer repeats and other packings weren't searched, so it needn't be the lowest form, and a real wire might reconstruct or break up. r²SCAN's relaxation has 0.1 eV of smearing, and k-points that span 80 Å or more. With those it also tried a start with parallel moments and one with mixed signs. No moment of 0.1 μB stayed that lowers the cell by 3 meV, so the final runs start with no spin. r²SCAN was also searched again with its final run's settings, from parallel and mixed moments, and the lowest settled state is taken if it's over 3 meV lower, in that method alone and with no further relaxation.", "tests": "Our sums gave free electrons' exact conductance within 1% in one, two and three dimensions, but they can miscount at a node or a small gap, usually upwards, unless the mesh there is very fine. Several metals' bulk conductances are within about 1% of those that a second code, our DFT code, gave by another method, and CoSi's and CuAl2's within 3%. A finer mesh moved most tested bulks' by at most about 1%. In six wires, of Cu, Ru, Mo, NiAl, CoSi and NbAs, a cutoff of 600 eV, 5 Å more vacuum or denser k-points in the self-consistent run moved r²SCAN's conductance by at most 1.3%, its excess energy by 0.2% and its work function by 0.09 eV (2%). Two other settings matter more. ", "lab_check": "The conductance hasn't been checked against measurements. The work functions missed our check, on 24 clean faces of ten elements, in films of 1.5 nm or more, against Derry, Kern and Worth's recommended values (as arXiv:1902.07811 quotes them). On average r²SCAN's were 0.28 eV (5.9%) off, PBEsol's 0.20 eV (4.2%) and RPBE's 0.41 eV (8.7%), mostly too low, where our mark was 5%. Their changes between faces were 38 to 43% off, against a mark of 35%, though about 89% had the right sign.", "doubts": ["Some of these results are doubtful; see the notes after them."], "results": {"r²SCAN": {"ballistic_conductance_along": {"[100]": {"in_quanta_of_2e2_over_h": 5.02, "per_area_of_the_cross_section_per_fOhm_m2": 0.866, "the_bulk's_per_fOhm_m2": 0.941, "over_the_bulk's": 0.92, "quanta_with_the_chemical_potential_shifted_by_eV": {"-0.2": 6.24, "-0.1": 5.45, "+0.1": 5.0, "+0.2": 5.02}, "conductivity_over_the_bulk's_if_all_states_had_one_lifetime": 0.774}}, "density_of_states_at_the_chemical_potential_per_eV_and_atom_of_the_conductor": 0.223, "the_bulk's_density_of_states": 0.3, "work_function_eV": 3.53, "excess_energy_eV_per_atom": 0.812, "excess_energy_per_nominal_surface_J_m2": 2.21}, "PBEsol": {"lengths_scaled_by": 0.9945, "ballistic_conductance_along": {"[100]": {"in_quanta_of_2e2_over_h": 5.03, "per_area_of_the_cross_section_per_fOhm_m2": 0.877, "the_bulk's_per_fOhm_m2": 0.951, "over_the_bulk's": 0.923, "quanta_with_the_chemical_potential_shifted_by_eV": {"-0.2": 5.39, "-0.1": 5.82, "+0.1": 5.0, "+0.2": 5.03}, "conductivity_over_the_bulk's_if_all_states_had_one_lifetime": 0.746}}, "density_of_states_at_the_chemical_potential_per_eV_and_atom_of_the_conductor": 0.254, "the_bulk's_density_of_states": 0.309, "work_function_eV": 3.65, "excess_energy_eV_per_atom": 0.876, "excess_energy_per_nominal_surface_J_m2": 2.41}, "RPBE": {"lengths_scaled_by": 1.0068, "ballistic_conductance_along": {"[100]": {"in_quanta_of_2e2_over_h": 5.03, "per_area_of_the_cross_section_per_fOhm_m2": 0.857, "the_bulk's_per_fOhm_m2": 0.929, "over_the_bulk's": 0.922, "quanta_with_the_chemical_potential_shifted_by_eV": {"-0.2": 5.45, "-0.1": 5.79, "+0.1": 5.0, "+0.2": 5.0}, "conductivity_over_the_bulk's_if_all_states_had_one_lifetime": 0.754}}, "density_of_states_at_the_chemical_potential_per_eV_and_atom_of_the_conductor": 0.257, "the_bulk's_density_of_states": 0.321, "work_function_eV": 3.45, "excess_energy_eV_per_atom": 0.688, "excess_energy_per_nominal_surface_J_m2": 1.84}, "PBEsol+SOC": {"lengths_scaled_by": 0.9945, "ballistic_conductance_along": {"[100]": {"in_quanta_of_2e2_over_h": 5.0, "per_area_of_the_cross_section_per_fOhm_m2": 0.872, "the_bulk's_per_fOhm_m2": 0.948, "over_the_bulk's": 0.92, "quanta_with_the_chemical_potential_shifted_by_eV": {"-0.2": 5.38, "-0.1": 5.15, "+0.1": 5.0, "+0.2": 4.99}, "conductivity_over_the_bulk's_if_all_states_had_one_lifetime": 0.738}}, "density_of_states_at_the_chemical_potential_per_eV_and_atom_of_the_conductor": 0.267, "the_bulk's_density_of_states": 0.312}}, "agreement_on_the_conductance_per_area": {"[100]": {"range_across_methods_as_percent_of_their_mean": 2, "it_is": "below the bulk's in every method"}}, "inside_the_wire": {"about": "In r²SCAN. The shares of the conductance along [100] weigh each state by its projections on the atoms' spheres, which favour d orbitals.", "a_bond_joins_atoms_of_the_ideal_cut_within_A": 2.68, "percent_of_the_bulk's_bonds_lost": 22, "mean_change_in_a_bond's_length_percent": -1.3, "widest_distance_across_between_nuclei_A": 6.3, "percent_of_atoms_that_lost_a_bond": 89, "percent_of_the_conductance_on_those": 87}, "structure_in_r²SCAN": {"repeat_A": [[4.4671, 0.0, 0.0]], "currents'_directions": {"[100]": [1.0, 0.0, 0.0]}, "atoms_A": [["Ta", 0.0, 4.325, 7.491], ["C", 2.234, 4.325, 7.491], ["Ta", 2.233, 5.811, 6.005], ["Ta", 2.234, 5.811, 8.977], ["Ta", 2.233, 2.839, 6.005], ["Ta", 2.234, 2.839, 8.977], ["C", 0.0, 5.966, 5.85], ["C", 0.0, 5.966, 9.133], ["C", 0.0, 2.684, 5.85], ["C", 0.0, 2.684, 9.133], ["Ta", 0.0, 7.223, 7.491], ["Ta", 0.0, 4.325, 4.593], ["Ta", 0.0, 4.325, 10.389], ["Ta", 0.0, 1.427, 7.491], ["C", 2.233, 7.486, 7.491], ["C", 2.233, 4.325, 4.329], ["C", 2.234, 4.325, 10.653], ["C", 2.234, 1.164, 7.491]]}, "notes_on_the_results": {"doubts": ["In r²SCAN the chemical potential is over 0.05 eV from the self-consistent run's Fermi level, so that run's k-points or smearing may be too coarse, and the work function may be as far off."]}, "run_times": ["r²SCAN relaxation of a bulk crystal, in VASP, 2 runs (2 atoms): 13 to 32 s each on 16 vCPUs (AMD EPYC, Intel Xeon).", "r²SCAN bands of a bulk crystal, in VASP (2 atoms): 261 s on 16 vCPUs (Intel Xeon).", "PBEsol relaxation of a bulk crystal, in VASP, 2 runs (2 atoms): 7 to 17 s each on 16 vCPUs (AMD EPYC, Intel Xeon).", "PBEsol bands of a bulk crystal, in VASP (2 atoms): 81 s on 16 vCPUs (Intel Xeon).", "RPBE relaxation of a bulk crystal, in VASP, 2 runs (2 atoms): 14 to 15 s each on 16 vCPUs (AMD EPYC, Intel Xeon).", "RPBE bands of a bulk crystal, in VASP (2 atoms): 110 s on 16 vCPUs (Intel Xeon).", "PBEsol bands with spin–orbit coupling of a bulk crystal, in VASP (2 atoms): 362 s on 16 vCPUs (Intel Xeon).", "PBEsol relaxation of a wire, in VASP, 2 runs (18 atoms): 165 to 175 s each on 32 vCPUs (AMD EPYC, Intel Xeon).", "r²SCAN relaxation of a wire, in VASP (18 atoms): 231 s on 32 vCPUs (AMD EPYC).", "r²SCAN single point of a wire, in VASP, 4 runs (18 atoms): 171 to 406 s each on 32 vCPUs (AMD EPYC, Intel Xeon).", "r²SCAN bands of a wire, in VASP (18 atoms): 609 s on 32 vCPUs (AMD EPYC).", "r²SCAN single point of a bulk crystal, in VASP (2 atoms): 54 s on 16 vCPUs (AMD EPYC).", "PBEsol bands of a wire, in VASP (18 atoms): 307 s on 32 vCPUs (Intel Xeon).", "PBEsol single point of a bulk crystal, in VASP (2 atoms): 13 s on 16 vCPUs (Intel Xeon).", "RPBE bands of a wire, in VASP (18 atoms): 265 s on 32 vCPUs (AMD EPYC).", "RPBE single point of a bulk crystal, in VASP (2 atoms): 15 s on 16 vCPUs (Intel Xeon).", "PBEsol bands with spin–orbit coupling of a wire, in VASP (18 atoms): 1,011 s on 32 vCPUs (AMD EPYC)."]}